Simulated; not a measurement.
{"formula": "Zr2MoPd", "space_group": "P4/mmm", "property": "electric field gradients and quadrupole couplings", "method": {"name": "r²SCAN", "program": "our DFT code", "known_error": "In our tests on 74 crystals, 83 quadrupole couplings of various elements lay typically 10% from the measured ones, and within 25% four times in five, though small ones can be far off."}, "notes": ["The gradients are for atoms at rest. Vzz is the tensor's principal value of largest size. A coupling is the size of eQVzz/h, for the isotope's tabulated quadrupole moment Q (Stone, IAEA, INDC(NDS)-0833, 2021).", "The gradient at Pd is what is left of large parts that cancel. In our repeats of gradients over 0.3 × 10²¹ V/m² that passed our other checks, our DFT code's and VASP's sizes differed by over a quarter at 3 of 36 sites of Pd and 12 of 55 of Pt."], "caution": "Some of these results are doubtful; see the notes after them.", "values": {"sites": {"Zr": {"Vzz_1e21_V_per_m2": 2.82, "asymmetry": 0.0, "isotope": "91Zr", "quadrupole_coupling_size_MHz": 12.0, "highest_NQR_line_MHz": 3.6}, "Mo": {"Vzz_1e21_V_per_m2": 8.58, "asymmetry": 0.0, "Vzz_axis": "along c", "isotope": "95Mo", "quadrupole_coupling_size_MHz": 4.56, "highest_NQR_line_MHz": 1.37}, "Pd": {"Vzz_1e21_V_per_m2": -9.31, "asymmetry": 0.0, "isotope": "105Pd", "quadrupole_coupling_size_MHz": 149, "highest_NQR_line_MHz": 44.6}}}, "structure": {"cell": {"a": 3.353, "c": 6.594}, "sites": [["Zr", "2g", 0, 0, 0.2407], ["Mo", "1c", 0.5, 0.5, 0], ["Pd", "1d", 0.5, 0.5, 0.5]], "relaxed_in": "r²SCAN", "starting_structure": "a calculated one from the Open Quantum Materials Database"}, "ground_state": {"method": "r²SCAN", "program": "our DFT code", "energy_above_hull_meV_per_atom": 0, "magnetic_order": "none"}, "notes_on_the_results": {"notes": ["By Löwdin's projections, Mo's d orbitals hold 5.52 electrons, and dxy + dx²−y² − (dxz + dyz)/2 − dz² is −0.04, with z along the axis of Vzz. These counts move charge from anions to cations, so they compare only between sites with like neighbours, and to about 0.03 electron. A positive imbalance makes Vzz more positive, but uneven p orbitals, which aren't counted, often outweigh it.", "At Zr and Pd, a coarser mesh of k-points may change the gradient by up to a quarter, or by 0.04 × 10²¹ V/m² where it is small.", "The remaining notes are on the crystal's structure and ground state.", "Learned potentials relaxed some other structures of this formula and put them higher, and DFT didn't calculate them, so one may still be lower."]}, "run_times": {"this_property": ["Our DFT code, r²SCAN single point with electric field gradients (4 atoms, 13,750 k-points): 19 s on 16 vCPUs (AMD EPYC).", "Our DFT code, r²SCAN single point with electric field gradients (4 atoms, 5,202 k-points): 24 s on 4 vCPUs (AMD EPYC).", "Our DFT code, r²SCAN single point (4 atoms, 2,744 k-points): 18 s on 4 vCPUs (AMD EPYC).", "Together these used 7.9 vCPU-minutes."]}}